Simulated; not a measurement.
{"formula": "MnPd6In", "space_group": "P4/mmm", "property": "surface energy and work function", "of": {"face": "(0 0 1)", "terminations": ["PdIn, with 2 Pd at 2.03 Å beneath it as cut", "2 Pd, with MnPd at 1.92 Å beneath it as cut"]}, "method": {"name": "r²SCAN on a slab", "program": "our DFT code", "known_error": "In our r²SCAN tests on four faces of Fe and Ni, work functions were 0.25 to 1.0 eV too low, and Fe's mean surface energy matched measurement; other magnets' are untested."}, "notes": ["The slab was started in the crystal's magnetic order, and no other was tried at the face.", "The surface stress is rough: in our test on one face of a metal, it went from 0.8 to 1.9 N/m with the mesh and the thickness.", "The moments are sizes, for each element's outermost atoms, however deep those lie. Each is within a sphere whose radius is about 0.4 of its atom's shortest bond, so a change in that bond at the face changes the value by that alone.", "The cut breaks 25.6 Pd–In (2.83 Å) and 25.6 Pd–Pd (2.83 Å) bonds per nm², for the two new faces together.", "The slab's two sides differ, so its energy and stress are their means, and any pair of numbers is in the order of the terminations.", "The slab is bare and stoichiometric. A learned potential (PET-OMat) chose its cut and starting positions, from which r²SCAN relaxed it, with its middle held. A reconstruction may have been missed, and no other thickness was tried.", "The remaining notes are on the crystal's structure and ground state.", "r²SCAN can give a metal moments that are too large, or that the real one lacks, and can choose the wrong order."], "caution": "The crystal's structure or ground state is in some doubt; see the notes after the results.", "values": {"mean_surface_energy_J_per_m2": 1.4, "work_function_eV": [4.5, 4.92], "mean_tensile_surface_stress_averaged_over_directions_N_per_m": 2.3, "outer_atoms_move_out_from_slab_middle_A": [{"Pd": -0.03, "In": -0.01}, {"Pd": -0.04}], "moment_within_spheres_of_topmost_atoms_μB": [{"Mn": 4.17}, {"Mn": 4.15}], "their_moment_within_spheres_in_the_crystal_μB": [{"Mn": 4.14}, {"Mn": 4.14}]}, "structure": {"cell": {"a": 3.95, "c": 7.89}, "sites": [["Mn", "1a", 0, 0, 0], ["Pd", "1c", 0.5, 0.5, 0], ["Pd", "1d", 0.5, 0.5, 0.5], ["Pd", "4i", 0, 0.5, 0.2429], ["In", "1b", 0, 0, 0.5]], "relaxed_in": "r²SCAN", "starting_structure": "a calculated one, made by putting other elements into a structure from the Materials Project or the Crystallography Open Database and relaxing it with the learned potential PET-OMat", "slab": {"atoms": 16, "thickness_A": 15.8, "surface_cell": {"a": 3.95, "b": 3.95, "gamma": 90.0}}}, "ground_state": {"method": "r²SCAN", "program": "our DFT code", "energy_above_hull_meV_per_atom": 20, "magnetic_order": "ferromagnetic"}, "repeats": [{"of": "a slab", "report": ["VASP repeated this slab, with its atoms where our DFT code left them. Its figures, with our DFT code's in brackets, are: surface energy 1.4 J/m² (1.4 J/m²); surface stress 2.3 N/m (2.3 N/m); work function 4.50 and 4.92 eV (4.50 and 4.92 eV).", "Its runs were for 2 slabs together."]}], "notes_on_the_results": {"notes": ["The remaining notes are on the crystal's structure and ground state.", "Another structure of this formula, one from OQMD in space group I4mm, lies 8 meV per atom below the crystal."]}, "run_times": {"this_property": ["The learned potential PET-OMat, first guess at the structure, which DFT may not use (8 atoms): 11 s on 4 vCPUs (AMD EPYC).", "The learned potential PET-OMat, screening and relaxations of candidate slabs, 3 runs (at most 96 atoms): from 16 s (1 face) to 91 s (13 faces) on 16 vCPUs (Intel Xeon), summing to 2.4 min.", "Our DFT code, r²SCAN relaxation in a fixed cell, 3 runs (spin-polarised, cell with vacuum): from 30 s (16 atoms, 100 k-points, 6 steps) to 1.8 min (40 atoms, 28 k-points, 4 steps) on 16 vCPUs (Intel Xeon), summing to 3.6 min.", "Our DFT code, r²SCAN single point, 6 runs (spin-polarised): from 21 s (8 atoms, 1,764 k-points) to 10 min (40 atoms, 60 k-points, cell with vacuum) on 16 vCPUs (Intel Xeon), summing to 16 min.", "Together these used 5.8 vCPU-hours.", "These runs were for 3 cuts of its faces together."]}}